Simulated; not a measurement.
{"formula": "BaMg2CrN4", "space_group": "Pmn2_1", "property": "effective masses", "method": {"name": "r²SCAN without spin–orbit coupling or phonons, as the bare bands' conductivity masses, averaged over each edge's carriers at 300 K", "program": "The DFT code and BoltzTraP2 26.3.1"}, "notes": ["A carrier's mass is the harmonic mean over directions.", "The distance to the next band is the least at one k-point, among the states within 0.1 eV of the edge.", "Coordinates of k are in the reciprocal axes of the conventional cell.", "The remaining notes are on the crystal's structure and ground state.", "The gap in r²SCAN is typically 20 to 30% too narrow, by our tests."], "caution": "Some of these results are doubtful; see the notes after them.", "structure": {"cell": {"a": 7.385, "b": 5.556, "c": 5.558}, "sites": [["Ba", "2a", 0, 0.1604, 0], ["Mg", "4b", 0.241, 0.3357, 0.4945], ["Cr", "2a", 0, 0.7916, 0.4911], ["N", "2a", 0, 0.1101, 0.5072], ["N", "2a", 0, 0.7151, 0.1853], ["N", "4b", 0.1855, 0.6714, 0.6355]], "relaxed_in": "r²SCAN", "starting_structure": "a calculated one from the Alexandria database"}, "values": {"electron_mass_mₑ": 3.7, "electron_masses_by_direction_mₑ": {"along a": 2.8, "along c": 3.4, "along b": 6.3}, "electron_density_of_states_mass_mₑ": 7.6, "effective_density_of_conduction_states_at_300_K_per_cm3": 5.3e+20, "conduction_bottom_at": "zone-boundary point k = (0.5, 0.5, 0.5)", "distance_to_the_next_conduction_band_eV": 0.0, "hole_mass_mₑ": 1.6, "hole_masses_by_direction_mₑ": {"along c": 0.8, "along a": 2.9, "along b": 4.0}, "hole_density_of_states_mass_mₑ": 2.1, "effective_density_of_valence_states_at_300_K_per_cm3": 7.9e+19, "valence_top_at": "zone-boundary point k = (0, 0.5, 0)", "distance_to_the_next_valence_band_eV": 0.04}, "ground_state": {"method": "r²SCAN", "program": "dft", "energy_above_hull_meV_per_atom": 74, "magnetic_order": "none"}, "notes_on_the_results": {"notes": ["Two bands meet at the conduction bottom, to within 5 meV."], "on_the_method": {"known_error": "We have no test on bands as narrow as its electrons', whose masses depend strongly on the functional, and whose real carriers often hop as small polarons."}}, "run_times": {"this_property": ["r²SCAN single point with band energies, 3 runs (16 atoms, 36 k-points): from 9 s (bands at 1 k-point) to 20 s (bands at 50 k-points) on 4 vCPUs (AMD EPYC), summing to 39 s.", "r²SCAN single point with band energies, 4 runs (16 atoms, 36 k-points): from 15 s (bands at 252 k-points) to 23 s (bands at 320 k-points) on 16 vCPUs (AMD EPYC), summing to 75 s.", "BoltzTraP2, band interpolation and Boltzmann transport (16 atoms, 8 bands, 556 irreducible k-points): 14 s on 4 vCPUs (AMD EPYC).", "Together these used 24 vCPU-minutes."]}}